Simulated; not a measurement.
{"formula": "HfOSCl6", "space_group": "P2_1/c", "property": "electric field gradients and quadrupole couplings", "method": {"name": "r²SCAN+rVV10", "program": "dft", "known_error": "In our tests on 74 crystals, 83 quadrupole couplings of various elements lay typically 10% from the measured ones, and within 25% four times in five, though small ones can be far off."}, "notes": ["The gradients are for atoms at rest. Vzz is the tensor's principal value of largest size. A coupling is the size of eQVzz/h, for the isotope's tabulated quadrupole moment Q (Stone, IAEA, INDC(NDS)-0833, 2021). A site's number counts its element's sites in the structure's order.", "Spin–orbit coupling is left out, which can move the gradients at and beside Hf. In our tests it moved some heavy elements' by next to nothing, and Bi's in Bi₂Se₃ by over half.", "The remaining notes are on the crystal's structure and ground state.", "In a crystal of molecules, the gap in r²SCAN+rVV10 was typically 35 to 45% narrower than by G₀W₀ in our tests."], "values": {"sites": {"Hf": {"Vzz_1e21_V_per_m2": 6.4, "asymmetry": 0.23, "isotope": "177Hf", "quadrupole_coupling_size_MHz": 521, "highest_NQR_line_MHz": 111}, "O": {"Vzz_1e21_V_per_m2": 13.0, "asymmetry": 0.14, "isotope": "17O", "quadrupole_coupling_size_MHz": 8.03, "highest_NQR_line_MHz": 2.4}, "S": {"Vzz_1e21_V_per_m2": -18.2, "asymmetry": 0.03, "isotope": "33S", "quadrupole_coupling_size_MHz": 30.5, "highest_NQR_line_MHz": 15.2}, "Cl1": {"Vzz_1e21_V_per_m2": 5.29, "asymmetry": 0.12, "Vzz_axis": "towards a neighbouring Hf", "isotope": "35Cl", "quadrupole_coupling_size_MHz": 10.5, "highest_NQR_line_MHz": 5.24}, "Cl2": {"Vzz_1e21_V_per_m2": -7.35, "asymmetry": 0.51, "Vzz_axis": "at 88° to its shortest bond (to Hf)", "isotope": "35Cl", "quadrupole_coupling_size_MHz": 14.5, "highest_NQR_line_MHz": 7.58}, "Cl3": {"Vzz_1e21_V_per_m2": 34.5, "asymmetry": 0.04, "Vzz_axis": "towards a neighbouring S", "isotope": "35Cl", "quadrupole_coupling_size_MHz": 68.1, "highest_NQR_line_MHz": 34.1}, "Cl4": {"Vzz_1e21_V_per_m2": 4.77, "asymmetry": 0.63, "Vzz_axis": "towards a neighbouring Hf", "isotope": "35Cl", "quadrupole_coupling_size_MHz": 9.42, "highest_NQR_line_MHz": 5.01}, "Cl5": {"Vzz_1e21_V_per_m2": 5.73, "asymmetry": 0.06, "Vzz_axis": "towards a neighbouring Hf", "isotope": "35Cl", "quadrupole_coupling_size_MHz": 11.3, "highest_NQR_line_MHz": 5.66}, "Cl6": {"Vzz_1e21_V_per_m2": 35.1, "asymmetry": 0.02, "Vzz_axis": "towards a neighbouring S", "isotope": "35Cl", "quadrupole_coupling_size_MHz": 69.4, "highest_NQR_line_MHz": 34.7}}}, "structure": {"cell": {"a": 6.552, "b": 21.55, "c": 7.091, "beta": 115.14}, "sites": [["Hf", "4e", -0.0024, 0.0756, 0.1547], ["O", "4e", 0.2398, 0.6022, 0.6685], ["S", "4e", 0.398, 0.6417, 0.8373], ["Cl", "4e", 0.1862, 0.1705, 0.177], ["Cl", "4e", 0.2132, 0.0274, 0.9607], ["Cl", "4e", 0.2261, 0.7228, 0.8216], ["Cl", "4e", 0.2516, 0.0329, 0.4713], ["Cl", "4e", 0.2692, 0.6119, 0.2327], ["Cl", "4e", 0.3719, 0.1739, 0.7641]], "relaxed_in": "r²SCAN+rVV10", "starting_structure": "a measured one from the Crystallography Open Database"}, "ground_state": {"method": "r²SCAN+rVV10", "program": "dft", "energy_above_hull_meV_per_atom": 0, "magnetic_order": "none"}, "notes_on_the_results": {"notes": ["By Löwdin's projections, Cl2's p orbital along the axis of Vzz holds 1.87 electrons, and the two across it 1.76 each on average; Cl3's p orbital along the axis of Vzz holds 1.30 electrons, and the two across it 1.93 each on average; Cl6's p orbital along the axis of Vzz holds 1.30 electrons, and the two across it 1.92 each on average. These counts move charge from anions to cations, so they compare only between sites with like neighbours, and to about 0.03 electron. In our tests such counts followed large changes of a gradient, but not always those of about 10%.", "The remaining notes are on the crystal's structure and ground state.", "Its volume ends 5% smaller than in the measured structure from which it began. The calculation leaves out thermal and zero-point expansion."]}, "run_times": {"this_property": ["r²SCAN+rVV10 single point with electric field gradients (36 atoms, 60 k-points): 41 s on 16 vCPUs (Intel Xeon).", "r²SCAN+rVV10 single point (36 atoms, 60 k-points): 39 s on 16 vCPUs (Intel Xeon).", "Together these used 21 vCPU-minutes."]}}